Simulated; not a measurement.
{"formula": "C12H10CuN6O3", "space_group": "P-1", "property": "band gap", "method": {"name": "HSE06, without phonons or spin–orbit coupling", "program": "dft", "known_error": "In our tests on nine magnetic oxides of copper, HSE06's gap was always wider than the measured one, by 1.4 eV on average."}, "notes": ["Excitations within a partly filled d shell can absorb light far below this gap.", "Coordinates of k are in the reciprocal axes of the conventional cell.", "The remaining notes are on the crystal's structure and ground state.", "r²SCAN makes azides too stable beside N₂. So an azide can seem stable though the real one would release energy by giving off N₂.", "r²SCAN binds monovalent Cu in oxides too weakly against divalent Cu and the metal, by about 0.1 eV for each Cu atom in our test against measurement. So it makes Cu₂O unstable against CuO and Cu, though the real one is stable.", "r²SCAN+rVV10 can choose the wrong magnetic order, or give one to a crystal that really has none."], "caution": "The crystal's structure or ground state is in some doubt; see the notes after the results.", "values": {"band_gap_eV": 2.92, "gap_type": "indirect, but nearly direct", "valence_top_at": "zone-boundary point k = (0.5, 0.5, 0)", "conduction_bottom_at": "zone-boundary point k = (0, 0.5, 0.5)", "least_direct_gap_eV": 2.94, "least_direct_gap_at": "zone-boundary point k = (0, 0.5, 0)", "sizes_of_the_largest_moments_within_atomic_spheres_μB": {"Cu": 0.7}}, "structure": {"cell": {"a": 7.272, "b": 8.705, "c": 10.481, "alpha": 77.73, "beta": 84.52, "gamma": 69.17}, "sites": [["Cu", "2i", 0.0967, 0.2682, 0.1407], ["C", "2i", 0.0393, 0.7782, 0.0901], ["C", "2i", 0.0742, 0.773, 0.5873], ["C", "2i", 0.1247, 0.2889, 0.8671], ["C", "2i", 0.1916, 0.3108, 0.7385], ["C", "2i", 0.2071, 0.8119, 0.4934], ["C", "2i", 0.2103, 0.8505, 0.8894], ["C", "2i", 0.212, 0.8417, 0.7476], ["C", "2i", 0.3468, 0.8676, 0.5303], ["C", "2i", 0.3442, 0.3742, 0.7079], ["C", "2i", 0.349, 0.8837, 0.6593], ["C", "2i", 0.3493, 0.3881, 0.9325], ["C", "2i", 0.4243, 0.4132, 0.8063], ["O", "2i", 0.1222, 0.8161, 0.1691], ["O", "2i", 0.3216, 0.9069, 0.9303], ["O", "2i", 0.342, 0.0135, 0.1853], ["N", "2i", 0.0753, 0.7897, 0.9588], ["N", "2i", 0.0768, 0.787, 0.7115], ["N", "2i", 0.2036, 0.327, 0.9617], ["N", "2i", 0.2289, 0.4161, 0.317], ["N", "2i", 0.2275, 0.4529, 0.4171], ["N", "2i", 0.2379, 0.3828, 0.2116], ["H", "2i", 0.0352, 0.2728, 0.4377], ["H", "2i", 0.1221, 0.2813, 0.6647], ["H", "2i", 0.1999, 0.7977, 0.3939], ["H", "2i", 0.2986, 0.9374, 0.1498], ["H", "2i", 0.3972, 0.3946, 0.608], ["H", "2i", 0.4044, 0.4157, 1.0142], ["H", "2i", 0.4528, 0.8972, 0.4587], ["H", "2i", 0.4563, 0.9245, 0.6937], ["H", "2i", 0.4572, 0.0245, 0.1344], ["H", "2i", 0.456, 0.5386, 0.2127]], "relaxed_in": "r²SCAN+rVV10", "starting_structure": "a measured one from the Crystallography Open Database"}, "ground_state": {"method": "r²SCAN+rVV10", "program": "dft", "energy_above_hull_meV_per_atom": 255, "band_gap_eV": 1.6, "magnetic_order": "antiferromagnetic", "kind_of_order_is_decided_in_this_method": false}, "notes_on_the_results": {"notes": ["The remaining notes are on the crystal's structure and ground state.", "Its volume ends 6% smaller than in the measured structure from which it began. The calculation leaves out thermal and zero-point expansion.", "The magnetic order is undecided, since the lowest states are too close to rank with confidence."]}, "run_times": {"this_property": ["HSE06 single point with band energies (64 atoms, 18 k-points, bands at 7 k-points, spin-polarised): 3.5 min on 32 vCPUs (Intel Xeon)."]}}